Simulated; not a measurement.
{"formula": "MgSe", "space_group": "P6_3mc", "property": "vacancy", "of": {"defect": "Mg vacancy", "charge": 0}, "method": {"name": "r²SCAN+rVV10 supercell, relaxed in a fixed cell", "program": "dft", "known_error": "In 25 pure metals the vacancy's energy was 0.3 eV from the measured one on average and up to 1.1 eV off, and five vacancies other than O's in compounds with a gap were 0.2 to 1.1 eV too low; no alloy or metallic compound was checked, and of magnetic compounds only two oxides, whose O vacancies were 0.3 and 0.9 eV too high."}, "notes": ["It is in a supercell of 72 atoms that repeats every 12.6 Å.", "In the compound the chemical potential of Mg is at most its element's, and wherever it is lower, the vacancy costs less by as much.", "Only the neutral defect was calculated, though in a crystal with a gap a charged one may cost less.", "The remaining notes are on the crystal's structure and ground state.", "A real form can lie above another if it is made at high pressure or temperature. DFT can also misrank two forms, as r²SCAN puts rutile above anatase, and hcp Co above bcc.", "The gap in r²SCAN+rVV10 is typically 20 to 30% too narrow, by our tests."], "caution": "Some of these results are doubtful; see the notes after them.", "values": {"formation_energy_with_its_atom_put_in_its_element_eV": 5.76, "element_as": "hcp Mg (space group P6_3/mmc)", "change_of_net_moment_muB": 0.0}, "structure": {"cell": {"a": 4.21, "c": 6.789}, "sites": [["Mg", "2b", "1/3", "2/3", 0], ["Se", "2b", "1/3", "2/3", 0.3789]], "relaxed_in": "r²SCAN+rVV10", "starting_structure": "a calculated one from the Materials Project"}, "ground_state": {"method": "r²SCAN+rVV10", "program": "dft", "energy_above_hull_meV_per_atom": 19, "magnetic_order": "none"}, "notes_on_the_results": {"notes": ["With no atom moved, it would take 6.16 eV in a run without spin, and perhaps far less with spin.", "Relaxing moves the nearest atoms: 4 Se by up to 0.91 Å inwards. The distances that shorten by 0.4 Å or more, to under 3.6 Å, are 1 Se–Se from 4.18 to 2.43 Å, 1 Mg–Se from 4.22 to 2.86 Å and 3 Mg–Mg from 4.18 to 3.47 Å. One further Mg atom moves by 1.1 Å.", "The crystal's gap in r²SCAN+rVV10 is 3.33 eV, and the vacancy leaves 4.0 electrons in it, about 0.5 eV above the valence band, and 2.0 empty states in it, about 2.1 eV above the valence band.", "A learned potential (PET-OMat) gave DFT its first guess, and found no other low minimum by pushing the atoms around this vacancy. Two further starting structures for DFT had a new bond between two of the vacancy's anions. One of those gave the lowest form. Also relaxed: the same site from its first guess, 0.09 eV higher (its largest move is Se's 0.10 Å); the same site from a starting structure with bonded anions, 0.30 eV higher (its largest move is Se's 0.90 Å, its shortest new contact is Se–Se at 2.42 Å and its highest filled level lies about 0.6 eV above the valence band).", "The remaining notes are on the crystal's structure and ground state.", "The crystal lies 19 meV per atom above another structure of this formula, a measured one (COD 9008673) in space group Fm-3m."]}, "run_times": {"this_property": ["The learned potential PET-OMat, relaxations of a supercell with a vacancy (71 atoms, 1 defect position): 39 s on 16 vCPUs (Intel Xeon).", "r²SCAN+rVV10 relaxation in a fixed cell, 5 runs (2×2×2 k-mesh): from 59 s (71 atoms, 5 steps) to 1.8 min (71 atoms, 9 steps) on 16 vCPUs (AMD EPYC), summing to 6.9 min.", "r²SCAN+rVV10 single point, 12 runs (71 atoms): from 30 s (2×2×2 k-mesh) to 1.9 min (2×2×2 k-mesh, spin-polarised) on 16 vCPUs (AMD EPYC), summing to 15 min.", "r²SCAN+rVV10 single point, 2 runs (4 atoms): 6 s (144 k-points) and 7 s (324 k-points) on 4 vCPUs (AMD EPYC).", "Together these used 6.1 vCPU-hours.", "Its runs, timed or not, include those on the perfect crystal, but not any shared ones behind its element's energy."]}}